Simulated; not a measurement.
{"formula": "BaCuAlP2", "space_group": "Cmme", "property": "relaxed structure and formation energy", "method": {"name": "r²SCAN", "program": "dft", "known_error": "On compounds other than oxides and halides in our tests, it missed measured formation enthalpies by 0.06 eV per atom and volumes by 1.6% on average. Its competing phases and elements may have used any of our builds. Put on one zero, their energies agreed within 0.13 meV per atom in nine of ten, but about one magnetic run in fifty ended in another state."}, "notes": ["A learned potential took the relaxation's first steps, and DFT finished it. No distortion of lower symmetry was looked for, except any that an order of spins or orbitals brings, so the crystal may be unstable against one.", "The hull is built from a list of measured and predicted phases of these elements, in the same method. Most of those were relaxed by a learned potential and then loosely by DFT, which in a few left the potential's cell as it was.", "In our tests the cohesive energies of 22 transition metals missed by 0.4 eV per atom on average, and a compound carries its elements' errors in proportion.", "The formation energy is relative to bcc Ba, fcc Cu, fcc Al and black P (measured enthalpies usually start from red P or else from white P, which lies higher)."], "caution": "Some of these results are doubtful; see the notes after them.", "values": {"formation_energy_eV_per_atom": -0.793, "energy_above_hull_meV_per_atom": 99, "cohesive_energy_eV_per_atom": 4.05, "band_gap_eV": 0.44, "gap_is_direct": false, "least_direct_gap_eV": 0.69, "density_g_per_cm3": 4.3, "volume_Å3_per_atom": 22.4, "magnetic_order": "none", "dimensions_of_bonding": 3, "is_polar": false, "nearest_neighbours_Å": {"Cu–P": 2.19, "Al–P": 2.4, "Ba–P": 3.3}, "neighbours": {"Ba": "8 P (2 at 3.30, 4 at 3.47 and 2 at 3.63 Å) and 2 Cu at 3.56 Å [BaP₈ cube]", "Cu": "2 P at 2.19 Å (180° apart) and 2 Cu at 2.94 Å", "Al": "4 P at 2.40 Å and 2 Al at 2.94 Å [AlP₄ tetrahedron, angles 105 to 116°]", "P": "1 Cu at 2.19 Å, 2 Al at 2.40 Å and 4 Ba (1 at 3.30, 2 at 3.47 and 1 at 3.63 Å)"}, "shortest_distances_of_other_pairs_Å": {"Cu–Al": 3.28, "Ba–Al": 3.86}, "lowest_mixture_of_other_formulas": [{"formula": "Ba3Al3P5", "space_group": "R-3c", "share_of_atoms": 0.55, "formation_energy_eV_per_atom": -1.125, "structure_is_from": "the Materials Project"}, {"formula": "BaCu4P2", "space_group": "Cmmm", "share_of_atoms": 0.35, "formation_energy_eV_per_atom": -0.491, "structure_is_from": "OQMD"}, {"formula": "AlP", "space_group": "F-43m", "share_of_atoms": 0.1, "formation_energy_eV_per_atom": -0.746, "structure_is_from": "the Materials Project"}], "energy_above_that_mixture_meV_per_atom": 72}, "structure": {"cell": {"a": 5.876, "b": 12.978, "c": 5.875}, "sites": [["Ba", "4g", 0, 0.25, 0.2488], ["Cu", "4c", 0, 0, 0], ["Al", "4b", 0.25, 0, 0.5], ["P", "8m", 0, 0.1091, 0.7159]], "relaxed_in": "r²SCAN", "before_relaxation": {"source": "a calculated one from the Alexandria database", "space_group": "Cmme", "cell": {"a": 5.918, "b": 12.993, "c": 5.908}, "sites": [["Ba", "4g", 0, 0.25, 0.2485], ["Cu", "4c", 0, 0, 0], ["Al", "4b", 0.25, 0, 0.5], ["P", "8m", 0, 0.1101, 0.7154]]}}, "notes_on_the_results": {"notes": ["With a gap as narrow as this crystal's, r²SCAN can put the wrong valley lowest, as it does in Ge.", "Through its 8 P, Ba shares faces with 4 Ba, edges with 4 Ba and 4 Al, and corners with 8 Al. Through its 4 P, Al shares edges with 4 Ba and 2 Al, and corners with 8 Ba. That count leaves out Cu.", "The crystal lies 99 meV per atom above another structure of this formula, one from our own calculations in space group P2. That structure has a formation energy of −0.893 eV per atom and 20.4 Å³ per atom, and is listed with 20 atoms in its primitive cell. On its own mesh of k-points, that structure's gap is 0.4 eV in r²SCAN (a full calculation, which looks between those k-points, may find it up to 1 eV narrower, or closed).", "No moments survive from a start with parallel spins.", "The band gap is indirect, from the zone-boundary point k = (0, 0, 0.5) to the zone-boundary point k = (0, 1, 0). The least direct gap lies at the zone-boundary point k = (0, 1, 0). Here k is in the reciprocal axes of the conventional cell.", "In r²SCAN, a gap as narrow as this crystal's is often half the real one, or less."]}, "run_times": {"relaxation_and_ground_state": ["The learned potential PET-MAD, first guess at the structure, which DFT may not use (10 atoms): 12 s on 4 vCPUs (AMD EPYC).", "r²SCAN single point, 3 runs (10 atoms): from 12 s (48 k-points, spin-polarised) to 16 s (256 k-points) on 4 vCPUs (AMD EPYC), summing to 41 s.", "r²SCAN relaxation (10 atoms, 96 k-points, 5 steps): 16 s on 4 vCPUs (AMD EPYC).", "r²SCAN single point with band energies (10 atoms, 120 k-points, bands at 115 k-points): 8 s on 16 vCPUs (AMD EPYC).", "r²SCAN single point with band energies, 2 runs (10 atoms, 120 k-points): 12 s (bands at 15 k-points) and 12 s (bands at 7 k-points) on 4 vCPUs (AMD EPYC).", "Together these used 8.3 vCPU-minutes."]}}